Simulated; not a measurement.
{"step": "cyclo[C(CH)CHCHCHCH]* + O* → cyclo[C(C)CHCHCHCH]* + OH*", "face": "Ru(0001)", "about": "Part of a network of reactions for the thermal atomic layer deposition of Ru on itself. The slab was cut from the crystal at rev-vdW-DF2's lattice (a = 2.711, c = 4.276 Å), and is 6.4 Å thick, with its lowest 50% of atoms held. In rev-vdW-DF2's tests of this slab with Cl, CO and an adatom, a finer k-mesh than the energies' moved an energy of adsorption by up to 0.01 eV (0.5%), a wider cell (where the site was the same) by 0.01 eV (0.6%), and more held layers by 0.07 eV (3.3%), where the percentages are of those energies' mean size.", "method": "Plane-wave PAW DFT in our DFT code. rev-vdW-DF2 made the structures and vibrations, from starts that learned potentials proposed, and r²SCAN+rVV10, optB88-vdW and RPBE are single points on those structures. optB88-vdW is close kin to rev-vdW-DF2, so their agreement shows little, and RPBE has no dispersion, so it binds large fragments too weakly. A star marks what is adsorbed. Each fragment is alone in its cell on a clean face, where a film that grows is crowded and rough. Energies are electronic, with no zero-point energy unless they say so. The slab is Ru64, with its lowest 32 atoms held, in a cell of 1.02 nm² by 22.5 Å, with a dipole correction. Its k-mesh is 2×2 shifted for structures and 3×3 shifted for energies, which are extrapolated from a Gaussian smearing of 0.2 eV. Each energy had a search for lower electronic states. rev-vdW-DF2's also tested for a magnet, and the other methods have spin only where it found one. Wavenumbers are with the slab held still, so by the reduced mass the stretch of a bond to one of its atoms is too low, by up to about half where that atom is much the lighter. Reactants and products are each at their lowest found, and apart, from runs that aren't among those timed here. Atoms count as bonded within 1.22 times the sum of their covalent radii plus 0.1 Å, and hollows of different stacking aren't told apart.", "search": "The learned potential PET-MAD began 18 scans and 40 guesses with the bonds half made, and refined the lowest, which it also tried at 24 other places. Another learned potential climbed from 32 copies of the lowest tops. DFT tried 2 of the lowest paths, and a lower one may exist. Moves between sites and conformers are taken to be faster than the step. One calculator jumped between all these structures, which is the likely cause of any warning on its trajectory's energy.", "known_errors": ["Against 15 barriers of small molecules on Ru, Rh, Ir and NiAl, derived from measurements (three are those of functionals that match molecular beams, one of them RPBE), the mean absolute error was 0.41 eV (46% of the mean size) in rev-vdW-DF2, 0.50 (55%) in r²SCAN+rVV10, 0.35 (39%) in optB88-vdW and 0.16 (18%) in RPBE. On average rev-vdW-DF2 put the 7 from the gas 0.56 eV (77%) too low, the 5 splittings on the surface 0.29 eV (31%) too low and the 3 recombinations 0.28 eV (22%) too high. In rev-vdW-DF2, 29 differences between them of over 0.2 eV (0.87 on average) were 58% off, and 86% had the right sign. So rev-vdW-DF2 missed our pass mark (0.2 eV and 25%, with differences under 50% off and 85% right in sign). RPBE met it. Trends between faces are barely tested. No measured case had a halogen, a precursor or a large ligand, or was on Mo or a silicide.", "A random 162 steps were searched again on PET-MAD alone, about three times as hard and from another seed. In rev-vdW-DF2 its top was over 0.1 eV lower (about 14% of a typical barrier) in 24, and that much higher in 11. Only 10 of the lower ones were converged saddles that lead to the products, and those were at most 0.5 eV lower.", "As a test of the program alone, VASP made r²SCAN+rVV10 single points on the same structures for 1099 steps of smaller fragments without spin. Its barriers differed from our DFT code's by a mean 0.004 eV (0.6% of their mean size), and by at most 0.03."], "outcome": "The top is a saddle that was converged on DFT's forces, with a negative curvature along its mode. DFT relaxations from its two sides gave the structures before and after it. Those could stop at 0.05 eV/Å, so either may be a shelf and no true minimum.", "top_above_the_reactants_eV": {"rev-vdW-DF2": 1.46, "r²SCAN+rVV10": 1.58, "optB88-vdW": 1.51, "RPBE": 1.47, "range": "0.12 eV, 8% of their mean size (0.12 eV without RPBE)"}, "reaction_energy_eV": {"rev-vdW-DF2": 0.46, "r²SCAN+rVV10": 0.49, "optB88-vdW": 0.48, "RPBE": 0.44, "range": "0.05 eV, 11% of their mean size (0.03 eV without RPBE)", "signs": "agree"}, "rates": {"about": "By transition-state theory, at kT/h over the highest in free energy of the top and the two sides, with no tunnelling, diffusion or count of equivalent paths. Where two fragments meet, a constant is per site, and is to be multiplied by both coverages. The adsorbate's atoms vibrate harmonically on a rigid slab, with imaginary modes and those under 50 cm⁻¹ raised to that, which understates the entropy of what is loosely bound.", "°C": [200, 300, 400], "forward": {"rev-vdW-DF2_zero_point_change_to_the_top_eV": -0.14, "rev-vdW-DF2_prefactor_over_the_top_at_300_°C_per_s": "1.1e+13", "log10_rate_constant_per_s": {"rev-vdW-DF2": [-1.1, 1.4, 3.2], "r²SCAN+rVV10": [-2.4, 0.4, 2.3], "optB88-vdW": [-1.6, 1.0, 2.8], "RPBE": [-1.2, 1.3, 3.1], "range": [1.3, 1.0, 0.9], "range_without_RPBE": [1.3, 1.0, 0.9]}}, "backward": {"rev-vdW-DF2_zero_point_change_to_the_top_eV": -0.14, "rev-vdW-DF2_prefactor_over_the_top_at_300_°C_per_s": "4.9e+12", "log10_rate_constant_per_s": {"rev-vdW-DF2": [3.5, 5.2, 6.3], "r²SCAN+rVV10": [2.6, 4.3, 5.6], "optB88-vdW": [3.2, 4.8, 6.0], "RPBE": [3.2, 4.9, 6.1], "range": [0.9, 0.9, 0.7], "range_without_RPBE": [0.9, 0.9, 0.7]}}}, "in_rev-vdW-DF2": {"apart": {"cyclo[C(CH)CHCHCHCH]*": "C to 3 Ru; C to 1 Ru (×5)", "O*": "O to 3 Ru", "cyclo[C(C)CHCHCHCH]*": "C to 3 Ru; C to 1 Ru (×5)", "OH*": "O to 3 Ru"}, "along_the_path": {"before": {"eV_against_the_top_on_the_structures_mesh": -1.31, "parting_C1–H2_Å": 1.11, "forming_H2–O12_Å": 2.94, "bonded": "C to 3 Ru; C to 1 Ru (×5); O to 3 Ru"}, "top": {"eV_against_the_top_on_the_structures_mesh": 0.0, "parting_C1–H2_Å": 1.45, "forming_H2–O12_Å": 1.26, "bonded": "C to 3 Ru; H to 1 Ru; C to 1 Ru (×4); O to 3 Ru"}, "after": {"eV_against_the_top_on_the_structures_mesh": -0.73, "parting_C1–H2_Å": 3.1, "forming_H2–O12_Å": 0.97, "bonded": "C to 3 Ru; C to 1 Ru (×5); O to 3 Ru"}}, "at_the_top": {"bonds_to_the_slab_Å": {"C1–Ru(s)": [2.1, 2.13, 2.16], "H2–Ru(s)": [2.0], "C3–Ru(s)": [2.18], "C4–Ru(s)": [2.2], "C8–Ru(s)": [2.23], "C10–Ru(s)": [2.28], "O12–Ru(s)": [2.04, 2.16, 2.19]}, "own_bonds_Å": {"C1–C3": 1.45, "C3–C4": 1.5, "C4–C6": 1.44, "C6–C8": 1.45, "C3–C10": 1.45, "C8–C10": 1.47}, "bader_charge_e": -1.39, "bader_charges_e": {"C1": -0.59, "C3": -0.07, "C4": -0.13, "C6": -0.1, "C8": -0.12, "C10": -0.13, "O12": -0.94}, "work_function_eV": {"clean": 5.3, "with_it": 4.62}, "d_band_centre_of_the_bonded_atoms_when_clean_eV": -1.46, "largest_move_of_a_slab_atom_Å": 0.12, "wavenumbers_cm-1": "1564i 78 166 214 243 275 295 334 419 442 463 532 578 629 673 717 732 769 788 851 861 883 959 980 1024 1136 1173 1234 1274 1300 1326 1336 3073 3078 3087 3097", "structure_Å": "C1 0.00 0.00 1.43; H2 -0.81 1.15 1.77; C3 1.31 -0.08 2.05; C4 2.24 1.09 2.16; H5 1.93 2.03 2.62; C6 3.57 0.57 2.25; H7 4.43 1.14 2.59; C8 3.54 -0.88 2.22; H9 4.30 -1.48 2.72; C10 2.13 -1.28 2.13; H11 1.76 -2.25 2.46; O12 -1.47 2.18 1.46; Ru(s) -1.37 -0.89 0.11; Ru(s) 1.38 -0.87 0.02; Ru(s) 0.01 1.58 0.00; Ru(s) 2.70 1.52 0.05; Ru(s) 4.08 -0.86 0.06; Ru(s) -2.79 1.49 0.07; Ru(s) -1.35 3.85 0.05"}}, "run_times": ["a search for a fragment's poses with the learned potential PET-MAD (75 atoms): 685 s on 16 vCPUs (Intel Xeon).", "a search for a step's saddles with the learned potential PET-MAD (76 atoms): 1,397 s on 16 vCPUs (AMD EPYC).", "rev-vdW-DF2 search for a saddle and its ends in our DFT code, with the learned potential PET-MAD choosing the steps (76 atoms): 834 s on 16 vCPUs (Intel Xeon).", "rev-vdW-DF2 relaxation of a slab in our DFT code (64 atoms): 29 s on 16 vCPUs (AMD EPYC).", "rev-vdW-DF2 single point on a slab in our DFT code, with a search for lower electronic states, 3 runs (64 to 76 atoms): 16 to 310 s each on 16 vCPUs (AMD EPYC).", "r²SCAN+rVV10 single point on a slab in our DFT code, with a search for lower electronic states, 2 runs (64 to 76 atoms): 130 to 157 s each on 16 vCPUs (AMD EPYC).", "optB88-vdW single point on a slab in our DFT code, with a search for lower electronic states, 2 runs (64 to 76 atoms): 32 to 55 s each on 16 vCPUs (AMD EPYC).", "RPBE single point on a slab in our DFT code, with a search for lower electronic states, 2 runs (64 to 76 atoms): 24 to 292 s each on 16 vCPUs (AMD EPYC, Intel Xeon).", "searches for saddles and their ends with a learned potential, and not DFT (76 atoms): 5 s on one shared H100.", "rev-vdW-DF2 force constants of an adsorbate by finite differences in our DFT code, 2 runs (76 atoms): 727 to 1,424 s each on 16 vCPUs (Intel Xeon)."]}